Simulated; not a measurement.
{"fragment": "SiN", "formula": "SiN", "face": "MnP-type RhSi(011)", "about": "Part of a survey of atoms and small clusters of C, B, Si and P, some with N or O, which a precursor or co-reactant might leave in the thermal atomic layer deposition of RhSi on itself. The slab was cut from the crystal at rev-vdW-DF2's lattice (a = 5.570, b = 3.107, c = 6.393 Å), and is 7.0 Å thick, with its lowest 50% of atoms held and Si outermost. In rev-vdW-DF2 it had the lowest surface energy of 38 endings of 9 low-index faces that aren't polar, each in its smallest cell, at chemical potentials midway between those of the film's equilibria with its two neighbouring solids. In rev-vdW-DF2's tests of this slab with Cl, CO and an adatom, a finer k-mesh than the energies' moved an energy of adsorption by up to 0.02 eV (1.2%), and more held layers by 0.05 eV (3.8%), where the percentages are of those energies' mean size. The film is taken to be this form of the crystal, though it may grow in another, or be amorphous.", "method": "Plane-wave PAW DFT. rev-vdW-DF2 made the structures and vibrations, from starts that learned potentials proposed, and r²SCAN+rVV10, optB88-vdW and RPBE are single points on those structures. optB88-vdW is close kin to rev-vdW-DF2, so their agreement shows little, and RPBE has no dispersion, so it binds large fragments too weakly. A star marks what is adsorbed. Each fragment is alone in its cell on a clean face, where a film that grows is crowded and rough. Energies are electronic, with no zero-point energy unless they say so. The slab is Rh48Si48, with its lowest 48 atoms held, in a cell of 1.58 nm² by 22.5 Å, with a dipole correction. Its k-mesh is 2×2 shifted for structures and 2×2 shifted for energies, which are extrapolated from a Gaussian smearing of 0.2 eV. Each energy had a search for lower electronic states. rev-vdW-DF2's also tested for a magnet, and the other methods have spin only where it found one. Free molecules and solids were relaxed in rev-vdW-DF2 too, in cells and meshes of their own, and each method has one cutoff for them and the slab. Atoms count as bonded within 1.22 times the sum of their covalent radii plus 0.1 Å, and hollows of different stacking aren't told apart. Wavenumbers are with the slab held still, so by the reduced mass the stretch of a bond to one of its atoms is too low, by up to about half where that atom is much the lighter.", "search": "The learned potential PET-MAD relaxed 40 starts, which were made by docking it at random sites. It then tried 16 changes to the lowest. Another learned potential relaxed 48 more starts. DFT relaxed 5 of the proposed structures.", "known_errors": ["Against 9 binding energies of H, O and small molecules on Ru, Rh and Ir, derived from measurements, the mean absolute error was 0.33 eV (29% of the mean size) in rev-vdW-DF2, 0.49 (43%) in r²SCAN+rVV10, 0.33 (29%) in optB88-vdW and 0.29 (25%) in RPBE. In rev-vdW-DF2, all of them were too strong. RPBE's error is mostly that of NH₃ and two alkanes, which it binds too weakly or not at all. In rev-vdW-DF2, 7 differences between them of over 0.2 eV (0.61 on average) were 25% off, and 100% had the right sign. So rev-vdW-DF2 missed our pass mark (0.2 eV and 25%, with differences under 50% off and 85% right in sign). Trends between faces are barely tested. No measured case had a halogen, a precursor or a large ligand, or was on Mo or a compound.", "No measured case had B, Si, P, a bare cluster or a C–C scission, and the error in an energy of formation grows with each atom.", "A random 75 early fragments were searched again, about three times as hard and from another seed. In rev-vdW-DF2 that found a state over 0.1 eV lower (3% of a mean formation energy) in 6 of them, by at most 0.8 eV. The larger ones among them had had about 50 to 65 starts on PET-MAD, where later ones have 112."], "formation_energy_eV": {"reaction": "NH3(g) + SiH4(g) → SiN* + 3.5 H2(g)", "rev-vdW-DF2": 0.15, "r²SCAN+rVV10": 0.36, "optB88-vdW": 0.18, "RPBE": 0.8, "range": "0.65 eV, 174% of their mean size (0.21 eV without RPBE)", "signs": "agree"}, "in_rev-vdW-DF2": {"bonded": "N to 1 Rh and 1 Si; Si to 3 Rh and 2 Si", "bonds_to_the_slab_Å": {"N1–Si(s)": [1.73], "N1–Rh(s)": [2.25], "Si2–Rh(s)": [2.4, 2.47, 2.91], "Si2–Si(s)": [2.68, 2.89]}, "own_bonds_Å": {"N1–Si2": 1.72}, "bader_charge_e": -0.65, "bader_charges_e": {"N1": -1.89, "Si2": 1.24}, "work_function_eV": {"clean": 4.84, "with_it": 4.91}, "d_band_centre_of_the_bonded_atoms_when_clean_eV": -2.06, "largest_move_of_a_slab_atom_Å": 0.23, "wavenumbers_cm-1": "155 172 250 278 574 815", "poses_and_their_eV_above_it_on_the_structures_mesh": [["N to 1 Rh and 1 Si; Si to 3 Rh and 2 Si", 0.0], ["N to 1 Rh and 1 Si; Si to 2 Rh", 0.1], ["N to 1 Si; Si to 2 Rh and 2 Si", 0.15], ["N to 1 Si; Si to 2 Rh and 2 Si", 0.28]], "structure_Å": "N1 0.00 0.00 1.28; Si2 1.64 -0.45 1.08; Rh(s) -0.67 -1.13 -0.55; Si(s) -0.52 1.26 0.22; Si(s) 1.28 0.11 -1.51; Rh(s) 1.95 -2.10 -0.63; Rh(s) 3.46 0.39 -0.38"}, "run_times": ["a search for a fragment's poses with the learned potential PET-MAD (98 atoms): 327 s on 16 vCPUs (Intel Xeon).", "relaxations with a learned potential, and not DFT (98 atoms): 6 s on one shared H100.", "rev-vdW-DF2 relaxation of a slab, 6 runs (96 to 98 atoms): 34 to 399 s each on 16 vCPUs (AMD EPYC, Intel Xeon).", "rev-vdW-DF2 single point on a slab, with a search for lower electronic states, 3 runs (96 to 98 atoms): 20 to 440 s each on 16 vCPUs (AMD EPYC, Intel Xeon).", "r²SCAN+rVV10 single point on a slab, with a search for lower electronic states, 2 runs (96 to 98 atoms): 98 to 173 s each on 16 vCPUs (AMD EPYC, Intel Xeon).", "optB88-vdW single point on a slab, with a search for lower electronic states, 2 runs (96 to 98 atoms): 28 to 34 s each on 16 vCPUs (AMD EPYC).", "RPBE single point on a slab, with a search for lower electronic states, 2 runs (96 to 98 atoms): 19 to 27 s each on 16 vCPUs (AMD EPYC).", "rev-vdW-DF2 force constants of an adsorbate by finite differences in the DFT code (98 atoms): 234 s on 16 vCPUs (AMD EPYC)."]}